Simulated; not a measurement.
{"formula": "Sr3O2(SO4)", "space_group": "Cmc2_1", "property": "relaxed structure and formation energy", "method": {"name": "r²SCAN", "program": "dft", "known_error": "On oxides and halides in our tests, it missed measured formation enthalpies by 0.07 eV per atom and volumes by 1% on average. Its competing phases and elements may have used any of our builds. Put on one zero, their energies agreed within 0.13 meV per atom in nine of ten, but about one magnetic run in fifty ended in another state."}, "notes": ["A learned potential took the relaxation's first steps, and DFT finished it. No distortion of lower symmetry was looked for, except any that an order of spins or orbitals brings, so the crystal may be unstable against one.", "The hull is built from a list of measured and predicted phases of these elements, in the same method. Most of those were relaxed by a learned potential and then loosely by DFT, which in a few left the potential's cell as it was.", "A label such as Sr1 counts that element's sites, in the structure's order.", "The formation energy is relative to fcc Sr (ferromagnetic in r²SCAN, unlike the real metal; the moments lower that metal by about 8 meV per Sr atom), orthorhombic S₈ and O₂ molecules.", "Our list of phases has no other structure of this formula, so none was compared.", "The gap in r²SCAN is typically 20 to 30% too narrow, by our tests."], "structure": {"cell": {"a": 9.627, "b": 11.678, "c": 6.05}, "sites": [["Sr", "4a", 0, 0.0882, 0], ["Sr", "8b", 0.2131, 0.3976, 0.002], ["S", "4a", 0, 0.3252, 0.5039], ["O", "4a", 0, 0.2951, 0.7445], ["O", "4a", 0, 0.4517, 0.4792], ["O", "8b", 0.1255, 0.2773, 0.3954], ["O", "8b", 0.163, 0.0012, 0.25]], "relaxed_in": "r²SCAN", "before_relaxation": {"source": "a calculated one from the Alexandria database", "space_group": "Cmc2_1", "cell": {"a": 9.778, "b": 11.812, "c": 6.143}, "sites": [["Sr", "4a", 0, 0.0864, 0], ["Sr", "8b", 0.2156, 0.3988, 0.0065], ["S", "4a", 0, 0.3263, 0.5238], ["O", "4a", 0, 0.2941, 0.7624], ["O", "4a", 0, 0.4527, 0.5057], ["O", "8b", 0.1248, 0.2798, 0.4156], ["O", "8b", 0.162, 0.0026, 0.253]]}}, "values": {"formation_energy_eV_per_atom": -2.535, "energy_above_hull_meV_per_atom": 110, "cohesive_energy_eV_per_atom": 5.07, "band_gap_eV": 3.0, "gap_is_direct": true, "least_direct_gap_eV": 3.0, "density_g_per_cm3": 3.82, "volume_Å3_per_atom": 17.01, "magnetic_order": "none", "dimensions_of_bonding": 3, "is_polar": true, "nearest_neighbours_Å": {"S–O": 1.48, "Sr–O": 2.27}, "neighbours": {"Sr1": "7 O (4 at 2.40 to 2.42, 1 at 2.87 and 2 at 3.47 Å) [2 more O at 3.98 Å]", "Sr2": "6 O (2 at 2.27 and 4 at 2.65 to 2.89 Å, the nearest two 84° apart) [SrO₆ octahedron, uneven bonds, angles 72 to 105°]", "S": "4 O (2 at 1.48, 1 at 1.49 and 1 at 1.50 Å)", "O1": "1 S at 1.50 Å and 3 Sr (2 at 2.84 and 1 at 2.87 Å)", "O2": "1 S at 1.49 Å and 2 Sr at 2.71 Å", "O3": "1 S at 1.48 Å and 3 Sr (1 at 2.65, 1 at 2.89 and 1 at 3.47 Å)", "O4": "4 Sr (2 at 2.27, 1 at 2.40 and 1 at 2.42 Å)"}, "shortest_distances_of_other_pairs_Å": {"Sr–Sr": 3.55}, "lowest_mixture_of_other_formulas": [{"formula": "SrSO4", "space_group": "P2_1/c", "share_of_atoms": 0.6, "formation_energy_eV_per_atom": -2.424, "structure_is_by_analogy": true}, {"formula": "SrO", "space_group": "Fm-3m", "share_of_atoms": 0.4, "formation_energy_eV_per_atom": -2.976, "structure_is_from": "the Materials Project"}], "energy_above_that_mixture_meV_per_atom": 110}, "notes_on_the_results": {"notes": ["Through its 7 O, Sr1 shares edges with 8 Sr and 1 S, and corners with 2 Sr and 1 S. Through its 6 O, Sr2 shares edges with 4 Sr, and corners with 5 Sr (Sr–O–Sr 114 to 122°) and 4 S. Through its 4 O, S shares an edge with 1 Sr, and corners with 9 Sr.", "The SrSO₄ in the mixture lies 2 meV per atom below a measured form, which is in space group Pnma (COD 9004483).", "No moments survive from a start with parallel spins.", "The band gap is direct, at Γ."]}, "run_times": {"relaxation_and_ground_state": ["The learned potential PET-MAD, first guess at the structure, which DFT may not use (20 atoms): 11 s on 4 vCPUs (Intel Xeon).", "r²SCAN single point, 2 runs (20 atoms): 25 s (32 k-points, spin-polarised) and 29 s (120 k-points) on 4 vCPUs (AMD EPYC).", "r²SCAN relaxation (20 atoms, 32 k-points, 7 steps): 18 s on 16 vCPUs (AMD EPYC).", "r²SCAN single point with band energies (20 atoms, 32 k-points, bands at 55 k-points): 16 s on 16 vCPUs (AMD EPYC).", "r²SCAN single point with band energies (20 atoms, 32 k-points, bands at 9 k-points): 20 s on 4 vCPUs (AMD EPYC).", "Together these used 15 vCPU-minutes."]}}